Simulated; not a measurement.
{"fragment": "HCOOH", "formula": "CH2O2", "covered_by": "N(CH3)2*, 5 in the cell, or 4.5 a nm²", "face": "Mo(110)", "about": "Part of a network of reactions for the thermal atomic layer deposition of Mo on itself. The slab was cut from the crystal at rev-vdW-DF2's lattice (a = 3.149 Å), and is 6.7 Å thick, with its lowest 50% of atoms held. In rev-vdW-DF2's tests of this slab with Cl, CO and an adatom, a finer k-mesh than the energies' moved an energy of adsorption by up to 0.03 eV (1.5%), a wider cell (where the site was the same) by 0.02 eV (0.8%), and more held layers by 0.02 eV (0.9%), where the percentages are of those energies' mean size. ", "method": "Plane-wave PAW DFT in our DFT code. rev-vdW-DF2 made the structures and vibrations, from starts that learned potentials proposed, and r²SCAN+rVV10, optB88-vdW and RPBE are single points on those structures. optB88-vdW is close kin to rev-vdW-DF2, so their agreement shows little. RPBE has no dispersion, so it binds large fragments too weakly, to the slab and to each other. A star marks what is adsorbed. Energies are electronic, with no zero-point energy unless they say so. PET-MAD ran with D3 dispersion. The slab is Mo64, with its lowest 32 atoms held, in a cell of 1.12 nm² by 22.5 Å, with a dipole correction. Its k-mesh is 2×2 shifted for structures and 3×3 for energies, which are extrapolated from a Gaussian smearing of 0.2 eV. Each energy had a search for lower electronic states. rev-vdW-DF2's also tested for a magnet, and the other methods have spin only where it found one. In a bond or a structure the slab's atoms are marked (s) and the layer's (l), and z is from the slab's highest atom under the layer alone. Atoms count as bonded within 1.22 times the sum of their covalent radii plus 0.1 Å, and hollows of different stacking aren't told apart. Wavenumbers are with the slab held still, so by the reduced mass the stretch of a bond to one of its atoms is too low, by up to about half where that atom is much the lighter. The layer is held still too, so the stretch of a heavy atom's bond to one of its light atoms can be several times too low. The layer's copies are spectators, and whatever the equation names is added to them. Every structure has that same count, which stay whole on the slab but are arranged anew, and its energy is taken against the layer alone, as its own search arranged it, which needn't be the lowest way. What is added can squeeze the spectators into the rest of a small cell, which can cost more than on a wide face at this coverage. Only a metal atom that is added, bare or in a complex, may bond to spectators, and not if one of its ligands is their like. Any other bond to one counts as another species, and so as another step. Whether such a layer would form, or last at a process's temperature, isn't tested here.", "the_layer_alone_in_rev-vdW-DF2": {"copies_by_their_bonds": {"N to 2 Mo": 3, "H to 1 Mo; N to 2 Mo": 2}}, "known_errors": ["Against 9 binding energies of H, O and small molecules on Ru, Rh and Ir, derived from measurements, the mean absolute error was 0.33 eV (29% of the mean size) in rev-vdW-DF2, 0.49 (43%) in r²SCAN+rVV10, 0.33 (29%) in optB88-vdW and 0.29 (25%) in RPBE. In rev-vdW-DF2, all of them were too strong. RPBE's error is mostly that of NH₃ and two alkanes, which it binds too weakly or not at all. In rev-vdW-DF2, 7 differences between them of over 0.2 eV (0.61 on average) were 25% off, and 100% had the right sign. So rev-vdW-DF2 missed our pass mark (0.2 eV and 25%, with differences under 50% off and 85% right in sign). Trends between faces are barely tested. No measured case had a halogen, a precursor or a large ligand, or was on Mo or a compound.", "That check is of clean faces. Among spectators only two values were checked, water's binding among O on Ru and CO's barrier to burning among O on Rh (with 0.44 of a layer, against the measured 0.5), and the mean absolute error was 0.18 eV (20% of the mean size) in rev-vdW-DF2, 0.33 (37%) in r²SCAN+rVV10, 0.18 (21%) in optB88-vdW and 0.27 (30%) in RPBE. These are too few for a pass.", "A lower arrangement may exist. A fragment that is no step's reactant has seldom had such a start.", "Of 161 random states and tops on covered faces, a search twice as long from another seed found one lower by over 0.1 eV for 29 (18%), by 1.12 eV at most, and only a higher one for 25. It found one for 1 of the 2 that had none.", "In 14 random cases with no spin in the narrower cells, VASP's r²SCAN+rVV10 gave the saddles' heights over their two ends within 0.008 eV of this program's on average (1.0% of their mean size), and 0.04 eV at worst."], "search": "The learned potential PET-MAD relaxed 72 starts, and then 32 changes to the lowest. Some were set aside, as it bonded to a spectator (10 starts); it broke up (2 starts). Another learned potential relaxed the lowest again. DFT relaxed 2 of the proposed structures.", "reaction": "HCOOH(g) → HCOOH*", "its_energy_eV": {"covered": {"rev-vdW-DF2": -0.96, "r²SCAN+rVV10": -1.2, "optB88-vdW": -1.07, "RPBE": 0.34, "range": "1.54 eV, 173% of their mean size (0.24 eV without RPBE)", "signs": "differ, but only by RPBE's"}, "clean": {"rev-vdW-DF2": -1.69, "r²SCAN+rVV10": -1.93, "optB88-vdW": -1.72, "RPBE": -0.67}}, "rise_from_the_clean_face_eV": {"rev-vdW-DF2": 0.73, "r²SCAN+rVV10": 0.74, "optB88-vdW": 0.65, "RPBE": 1.01, "range": "0.36 eV, 46% of their mean size (0.09 eV without RPBE)", "signs": "agree"}, "in_rev-vdW-DF2": {"bonded": "O to 3 Mo; C to 1 Mo", "bonded_on_the_clean_face": "O to 2 Mo; C to 1 Mo; O to 1 Mo", "bonds_to_the_slab_Å": {"O1–Mo(s)": [2.14, 2.23, 2.29], "C2–Mo(s)": [2.17]}, "own_bonds_Å": {"O1–C2": 1.47, "C2–H3": 1.1, "C2–O4": 1.4, "O4–H5": 0.98}, "bader_charge_e": -0.99, "bader_charges_e": {"O1": -1.07, "C2": 0.63, "H3": 0.0, "O4": -1.07, "H5": 0.52}, "work_function_eV": {"the_layer_alone": 3.08, "with_it": 2.92}, "wavenumbers_cm-1": "108 131 222 233 358 377 454 532 697 974 1053 1230 1329 2952 3530", "to_the_nearest_spectators_Å": ["H3–H(l) 2.23", "H3–H(l) 2.32", "O1–H(l) 2.45"], "structure_Å": "O1 0.00 0.00 1.19; C2 -1.12 0.66 1.87; H3 -1.69 -0.12 2.39; O4 -0.69 1.65 2.76; H5 -0.48 1.24 3.63; Mo(s) -1.21 0.98 -0.27; Mo(s) -0.17 -1.62 -0.34; Mo(s) 1.60 0.99 -0.12; H(l) -3.82 0.09 3.03; H(l) -3.17 -1.75 1.67; H(l) 1.71 -0.47 2.88"}, "run_times": ["a search for a fragment's layers with the learned potential PET-MAD (136 atoms): 2,316 s on 16 vCPUs (AMD EPYC).", "anneals by molecular dynamics, and relaxations with a learned potential, and not DFT (109 atoms): 113 s on one shared H100.", "relaxations with a learned potential, and not DFT, 2 runs (109 to 114 atoms): 1 to 2 s each on one shared H100.", "rev-vdW-DF2 relaxation of a slab in our DFT code, 7 runs (109 to 114 atoms): 74 to 249 s each on 16 vCPUs (AMD EPYC, Intel Xeon).", "rev-vdW-DF2 single point on a slab in our DFT code, with a search for lower electronic states, 5 runs (109 to 114 atoms): 26 to 594 s each on 16 vCPUs (AMD EPYC, Intel Xeon).", "a search for a fragment's poses with the learned potential PET-MAD (69 atoms): 295 s on 16 vCPUs (AMD EPYC).", "a search for a fragment's poses among spectators with the learned potential PET-MAD (114 atoms): 765 s on 16 vCPUs (Intel Xeon).", "r²SCAN+rVV10 single point on a slab in our DFT code, with a search for lower electronic states, 2 runs (109 to 114 atoms): 149 to 159 s each on 16 vCPUs (AMD EPYC).", "optB88-vdW single point on a slab in our DFT code, with a search for lower electronic states, 2 runs (109 to 114 atoms): 46 to 91 s each on 16 vCPUs (AMD EPYC, Intel Xeon).", "RPBE single point on a slab in our DFT code, with a search for lower electronic states, 2 runs (109 to 114 atoms): 58 to 93 s each on 16 vCPUs (AMD EPYC, Intel Xeon).", "rev-vdW-DF2 force constants of an adsorbate by finite differences in our DFT code (114 atoms): 1,247 s on 16 vCPUs (Intel Xeon)."]}